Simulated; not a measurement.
{"formula": "CsH2I", "space_group": "Pmmn", "property": "relaxed structure and formation energy", "method": {"name": "r²SCAN+rVV10", "program": "dft"}, "notes": ["A learned potential took the relaxation's first steps, and DFT finished it. No distortion of lower symmetry was looked for, except any that an order of spins or orbitals brings, so the crystal may be unstable against one.", "The values with spin–orbit coupling rest on a further run, with no atom moved. All the others leave it out.", "The hull is built from a list of measured and predicted phases of these elements, in the same method. Most of those were relaxed by a learned potential and then loosely by DFT, which in a few left the potential's cell as it was.", "The formation energy leaves out zero-point energy, which matters with so much hydrogen.", "The formation energy is relative to bcc Cs, H₂ molecules and solid I₂.", "Our list of phases has no other structure of this formula, so none was compared.", "The gap in r²SCAN+rVV10 is typically 20 to 30% too narrow, by our tests.", "With spin–orbit coupling a gap in r²SCAN+rVV10 is usually too narrow, so it needn't be nearer the real one than the gap without."], "structure": {"origin_choice": 2, "cell": {"a": 5.42, "b": 5.599, "c": 7.929}, "sites": [["Cs", "2a", 0.25, 0.25, 0.2502], ["H", "4e", 0.25, 0.6833, 0.5316], ["I", "2a", 0.25, 0.25, 0.7724]], "relaxed_in": "r²SCAN+rVV10", "before_relaxation": {"source": "a calculated one from the Alexandria database", "space_group": "Pmmn", "origin_choice": 2, "cell": {"a": 5.497, "b": 5.614, "c": 8.209}, "sites": [["Cs", "2a", 0.25, 0.25, 0.2396], ["H", "4e", 0.25, 0.6827, 0.5382], ["I", "2a", 0.25, 0.25, 0.7731]]}}, "values": {"formation_energy_eV_per_atom": -0.875, "energy_above_hull_meV_per_atom": 28, "cohesive_energy_eV_per_atom": 2.6, "band_gap_eV": 4.73, "gap_is_direct": false, "least_direct_gap_eV": 4.76, "density_g_per_cm3": 3.61, "volume_Å3_per_atom": 30.08, "magnetic_order": "none", "formation_energy_with_spin_orbit_eV_per_atom": -0.868, "band_gap_with_spin_orbit_eV": 4.48, "least_direct_gap_with_spin_orbit_eV": 4.48, "dimensions_of_bonding": 3, "is_polar": false, "nearest_neighbours_Å": {"H–H": 0.75, "H–I": 3.09, "Cs–H": 3.24}, "neighbours": {"Cs": "6 H (4 at 3.24 and 2 at 3.30 Å) and 5 I (1 at 3.79 and 4 at 3.90 Å) [1 more I at 4.14 Å]", "H": "1 H at 0.75 Å and 3 Cs (2 at 3.24 and 1 at 3.30 Å)", "I": "2 H at 3.09 Å (104° apart) and 5 Cs (1 at 3.79 and 4 at 3.90 Å)"}, "lowest_mixture_of_other_formulas": [{"formula": "H2", "space_group": "I4/mmm", "share_of_atoms": 0.5, "formation_energy_eV_per_atom": -0.004, "structure_is_from": "the Materials Project"}, {"formula": "CsI", "space_group": "Pm-3m", "share_of_atoms": 0.5, "formation_energy_eV_per_atom": -1.802, "structure_is_from": "the Materials Project"}], "energy_above_that_mixture_meV_per_atom": 28}, "notes_on_the_results": {"notes": ["The relaxed crystal is itself among the listed phases, one from Alexandria.", "No moments survive from a start with parallel spins.", "The band gap is indirect, from the zone-boundary point k = (0.5, 0.5, 0.5) to Γ. The least direct gap lies at Γ. Here k is in the reciprocal axes of the conventional cell."], "on_the_method": {"known_error": "On compounds with a large volume per atom in our tests, it missed measured formation enthalpies by 0.06 eV per atom and volumes by 1.7% on average. Its competing phases and elements may have used any of our builds. Put on one zero, their energies agreed within 0.13 meV per atom in nine of ten, but about one magnetic run in fifty ended in another state."}}, "run_times": {"relaxation_and_ground_state": ["The learned potential PET-MAD, first guess at the structure, which DFT may not use (8 atoms): 9 s on 4 vCPUs (AMD EPYC).", "r²SCAN+rVV10 single point, 2 runs (8 atoms): 7 s (24 k-points) and 11 s (36 k-points, spin-polarised) on 4 vCPUs (Intel Xeon).", "r²SCAN+rVV10 relaxation (8 atoms, 36 k-points, 7 steps): 15 s on 4 vCPUs (Intel Xeon).", "r²SCAN+rVV10 relaxation (8 atoms, 150 k-points, 3 steps): 8 s on 16 vCPUs (Intel Xeon).", "r²SCAN+rVV10 single point with band energies, 2 runs (8 atoms, 36 k-points): 7 s (bands at 18 k-points) and 12 s (bands at 70 k-points) on 4 vCPUs (Intel Xeon).", "r²SCAN+rVV10+SOC single point with band energies, 2 runs (8 atoms, 24 k-points): 4 s (bands at 13 k-points) and 6 s (with a search for the band edges over many further k-points) on 16 vCPUs.", "Together these used 8.9 vCPU-minutes."]}}